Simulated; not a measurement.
{"formula": "C4H10Cl2N2NiO2", "space_group": "P2_1/c", "property": "refractive index and optical absorption", "method": {"name": "r²SCAN+rVV10 by independent particles, moved to HSE06's gap, without excitons, local fields, phonons or spin–orbit coupling", "program": "dft", "known_error": "We have no test on magnets, and in our tests on 54 other crystals with direct gaps over 1.2 eV, it missed the refractive index measured below the gap by 3% on average."}, "notes": ["In a magnet one shift for all transitions is crude, and those within an ion's own shell, which colour many such crystals, are missing.", "The onsets share the error of HSE06's gap. In our tests on 44 magnetic insulators of 3d metals, HSE06 missed the measured gap, mostly an edge of absorption, by 0.7 eV on average, and was usually too wide.", "Coordinates of k are in the reciprocal axes of the conventional cell.", "The remaining notes are on the crystal's structure and ground state.", "Without a U, the gap in r²SCAN+rVV10 of a compound with moments on an open d shell can be several times too narrow.", "r²SCAN+rVV10 can choose the wrong magnetic order, or give one to a crystal that really has none."], "caution": "Some of these results are doubtful; see the notes after them.", "structure": {"cell": {"a": 7.498, "b": 7.75, "c": 8.033, "beta": 97.12}, "sites": [["N", "4e", 0.2172, 0.1506, 0.0754], ["H", "4e", 0.0401, 0.5953, 0.8214], ["H", "4e", 0.0755, 0.574, 0.194], ["H", "4e", 0.4089, -0.0058, 0.6354], ["H", "4e", 0.4224, 0.6548, 0.8055], ["H", "4e", 0.4209, 0.0947, 0.8344], ["Ni", "2a", 0, 0, 0], ["C", "4e", 0.316, 0.2455, 0.6328], ["C", "4e", 0.4394, 0.115, 0.7033], ["O", "4e", 0.045, 0.0285, 0.7557], ["Cl", "4e", 0.1863, 0.7465, 0.0158]], "relaxed_in": "r²SCAN+rVV10", "starting_structure": "a measured one from the Crystallography Open Database"}, "values": {"refractive_index_at_long_wavelengths": 1.59, "electronic_permittivity": 2.53, "refractive_index_at_589_nm": 1.6, "refractive_index_at_589_nm_by_polarisation": {"at 25° from c": 1.53, "at 32° from a": 1.63, "along b": 1.65}, "birefringence_at_long_wavelengths": 0.118, "birefringence_at_589_nm": 0.124, "abbe_number": 56, "onset_of_direct_absorption_at_1_per_μm_eV": 5.98, "onset_above_band_gap_eV": 0.83, "onset_of_direct_absorption_at_10_per_μm_eV": 6.88, "direct_absorption_at_589_nm_per_μm": 0, "efficiency_of_an_ideal_solar_cell_0.5_μm_thick_by_direct_absorption_percent": 0.0}, "ground_state": {"method": "r²SCAN+rVV10", "program": "dft", "energy_above_hull_meV_per_atom": 186, "magnetic_order": "ferromagnetic", "kind_of_order_is_decided_in_this_method": false}, "notes_on_the_results": {"notes": ["Every transition is moved up by 2.23 eV, which makes the least direct gap 5.37 eV, as in HSE06. The band gap in HSE06 is 5.15 eV, and without a phonon or the flip of a spin nothing is absorbed between the two.", "The transition across r²SCAN+rVV10's least direct gap, at the zone-boundary point k = (0.5, 0, 0), is forbidden or nearly so: its Kane energy 2|p|²/m is under 0.01 eV. The first transition at that point whose mean Kane energy is 1 eV or more lies 1.70 eV higher.", "Direct absorption that is under 1 per μm, but can still matter in a thick piece, begins at the least direct gap of 5.37 eV.", "Some polarisation reaches 1 per μm at 5.58 eV, but from 5.69 to 5.94 eV none does, and only at 6.44 eV do they all. The first polarisation lies perpendicular to the ab plane and the last at 18° from a, 73° apart. In between, the strongest absorption falls back to 0.05 per μm, at 5.84 eV.", "Up to 12 eV, the mean ε₂, smoothed by 0.1 eV, has peaks of 1.8 at 7.1 eV, 0.90 at 7.9 eV, 2.4 at 9.8 eV and 4.5 at 11.0 eV.", "A weaker band lies below the main absorption, and the onset at 1 per μm may be either's.", "The remaining notes are on the crystal's structure and ground state.", "The magnetic order is undecided, since the lowest states are too close to rank with confidence.", "The gap depends on the order: in r²SCAN+rVV10 and on the same k-points, another state, with opposed spins and no net moment, has a gap that is 0.05 eV wider."]}, "run_times": {"this_property": ["HSE06 single point with band energies (42 atoms, 12 k-points, bands at 6 k-points, spin-polarised): 30 s on 16 vCPUs (AMD EPYC).", "r²SCAN+rVV10 single point with independent-particle optics (42 atoms, 90 k-points, 200 bands, k·p interpolation between the k-points, spin-polarised): 2.2 min on 16 vCPUs (Intel Xeon).", "r²SCAN+rVV10 single point with independent-particle optics (42 atoms, 90 k-points, 1 k-point for the optics, 71 empty bands, spin-polarised): 2.1 min on 16 vCPUs (Intel Xeon).", "Together these used 77 vCPU-minutes."]}}